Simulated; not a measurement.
{"formula": "CoRh2Ir8", "space_group": "C2/m", "property": "Bader charges", "method": {"name": "r²SCAN, with Bader's analysis of the density", "program": "our DFT code", "known_error": "In our tests on over 100 crystals, our DFT code's and VASP's mean charges of an element differed by 0.01 e in the median, and by about 0.3 e at most, in perchlorates, where our DFT code's match a calculation with all the electrons."}, "notes": ["A Bader charge is not an oxidation state: in a salt it's usually smaller, and in an alloy it also counts how the atoms share the space.", "Our own script averages the atoms' charges, and gives any maximum of the density on a bond between two like atoms of a non-metal or metalloid to those atoms.", "Electrons between the atoms, as in an electride, count as an atom's unless the density has a maximum there.", "The values leave out spin–orbit coupling.", "The remaining notes are on the crystal's structure and ground state.", "r²SCAN puts the magnetic metals Cr, Fe and Co too low in energy beside many of their compounds, so one that has been made can seem unstable, most of all where that element is among its competing phases.", "r²SCAN can give a metal moments that are too large, or that the real one lacks, and can choose the wrong order."], "structure": {"cell": {"a": 13.746, "b": 3.814, "c": 6.027, "beta": 105.22}, "sites": [["Co", "2a", 0, 0, 0], ["Rh", "4i", 0.2721, 0, 0.3611], ["Ir", "4i", 0.0902, 0, 0.4543], ["Ir", "4i", 0.1801, 0, 0.9068], ["Ir", "4i", 0.3648, 0, 0.8204], ["Ir", "4i", 0.4559, 0, 0.2693]], "relaxed_in": "r²SCAN", "starting_structure": "a calculated one from the Alexandria database"}, "values": {"mean_charges_e": {"Co": 0.59, "Rh": 0.1, "Ir": -0.1}, "mean_basin_volumes_Å3": {"Co": 9.3, "Rh": 12.9, "Ir": 14.7}}, "ground_state": {"method": "r²SCAN", "program": "our DFT code", "energy_above_hull_meV_per_atom": 14, "magnetic_order": "antiferromagnetic"}, "run_times": {"this_property": ["Our DFT code, r²SCAN single point with Bader charges (22 atoms, 320 k-points, spin-polarised): 1.8 min on 16 vCPUs (AMD EPYC)."]}}